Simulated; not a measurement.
{"material": "amorphous Hf₂Si₂O₅N₂", "nominal_atomic_percent": {"Hf": 18.18, "N": 18.18, "O": 45.45, "Si": 18.18}, "how_its_cells_were_made": "The learned potential PET-MAD-S 1.6 cooled 6 melts of about 99 atoms (starting temperature 4000 to 4500 K) at 88 to 98 K/ps, with its pressure corrected to DFT's, to 45% of their starting temperature, and then to 300 K in a few ps. VASP, in r²SCAN+rVV10 without spin, then relaxed each glass's atoms and volume at 0 K. Springs kept the hot anions from pairing. So fast a quench leaves more disorder than a real glass has, and the composition may really crystallise or unmix.", "cell": "Number 6 of 6. One cell's values scatter about the glass's.", "atoms_in_the_cell": {"Hf": 18, "N": 18, "O": 45, "Si": 18}, "structure": {"method": "A learned potential's quench, last relaxed in r²SCAN+rVV10 by our DFT code.", "cubic_cell_side_angstrom": 10.623, "positions_angstrom": {"Hf": [[10.22, 9.44, 6.51], [2.27, 3.26, 3.21], [10.2, 2.07, 0.99], [2.68, 8.22, 1.25], [10.59, 3.42, 8.22], [8.64, 9.46, 1.72], [5.86, 1.47, 5.02], [4.75, 5.76, 0.39], [2.35, 0.97, 5.82], [4.99, 6.87, 5.78], [1.71, 8.11, 4.53], [6.6, 1.47, 1.82], [1.49, 0.55, 8.98], [5.55, 8.87, 2.74], [7.97, 4.1, 10.11], [2.09, 5.95, 7.17], [1.51, 4.67, 0.17], [7.77, 7.44, 4.56]], "N": [[2.46, 7.68, 8.35], [5.23, 1.62, 0.2], [8.58, 5.89, 5.78], [8.69, 5.31, 2.92], [3.72, 10.08, 1.48], [8.25, 6.08, 0.25], [5.23, 0.65, 3.23], [8.34, 2.9, 1.51], [0.44, 7.52, 6.36], [5.99, 5.84, 4.48], [6.62, 3.21, 3.52], [7.43, 7.73, 2.47], [0.23, 6.02, 1.26], [0.48, 4.8, 6.19], [1.3, 3.03, 1.48], [10.44, 1.5, 9.56], [6.55, 6.63, 7.26], [5.99, 4.29, 10.12]], "O": [[10.41, 6.8, 4.11], [4.05, 5.21, 7.04], [2.75, 1.19, 10.27], [8.28, 8.84, 6.31], [2.75, 10.27, 7.57], [2.97, 6.83, 5.4], [9.86, 0.5, 5.41], [9.63, 8.37, 0.53], [4.17, 0.56, 5.6], [6.02, 8.44, 4.73], [4.06, 4.24, 3.0], [0.04, 6.92, 9.4], [7.71, 0.89, 3.79], [9.04, 9.23, 3.81], [1.27, 2.61, 4.96], [2.53, 1.16, 3.56], [3.57, 3.99, 10.6], [1.58, 4.64, 8.69], [6.19, 5.35, 1.93], [3.52, 9.19, 3.81], [8.67, 4.82, 8.27], [4.54, 7.43, 1.8], [4.21, 9.72, 9.58], [2.76, 6.35, 0.34], [9.49, 3.15, 4.09], [1.37, 8.21, 2.62], [1.35, 9.85, 5.4], [6.91, 9.06, 8.57], [6.65, 0.37, 6.51], [1.58, 9.1, 10.38], [4.59, 3.02, 5.66], [5.38, 7.14, 9.75], [6.56, 4.05, 6.94], [4.78, 8.39, 7.42], [4.54, 2.87, 8.33], [1.5, 1.93, 7.52], [6.72, 10.04, 1.54], [8.58, 0.37, 0.23], [9.64, 2.74, 6.63], [7.96, 2.28, 9.17], [9.92, 0.53, 2.51], [10.21, 3.89, 10.22], [0.32, 9.45, 8.37], [8.77, 0.0, 8.02], [1.01, 4.79, 3.48]], "Si": [[9.79, 6.79, 0.19], [4.82, 3.08, 9.95], [10.43, 5.68, 2.84], [4.95, 3.79, 7.03], [8.26, 3.62, 3.09], [6.02, 7.71, 8.4], [5.62, 4.61, 3.4], [3.65, 0.08, 3.09], [7.63, 5.31, 7.08], [1.05, 8.18, 9.14], [10.48, 3.34, 5.39], [8.84, 0.97, 9.35], [10.21, 6.18, 5.73], [4.07, 0.34, 0.07], [7.47, 9.9, 7.3], [3.53, 9.02, 8.25], [9.18, 0.27, 3.99], [7.65, 6.18, 1.82]]}}, "density": {"method": "The volume that VASP's r²SCAN+rVV10 gave after the learned potential's quench.", "known_error": "It was 4% from the measured density (root mean square) in 45 oxide glasses and dense films.", "g_per_cm3": 6.5}, "thermal_conductivity": {"method": "Calculated by the harmonic theory of Allen and Feldman, in r²SCAN+rVV10 without spin, by our plane-wave PAW DFT code. That relaxed the cell's atoms again at its volume, to 0.003 eV/Å, and found its force constants by perturbation theory, at 500 eV and Γ. They were interpolated to 4×4×4 wavevectors, with the long-ranged forces of the Born charges. A mode's diffusivity sums its couplings to the others by the heat flux, and we gave that sum's delta function a Gaussian's standard deviation of 1.4 meV, which is four spacings of the lower half of the modes. The modes have Bose–Einstein statistics, and the structure is frozen at every temperature. Anharmonicity, the long free paths of sound waves, any electrons' heat and a film's interfaces are left out.", "known_error": "It usually reads low, and it failed its check on films. For about 55 bulk oxide glasses at room temperature, it gave a median 0.8 of the measured value, and 0.65 to 1.1 for eight in ten. About a quarter of those were measured as diffusivities, which we multiplied by our own heat capacities. For 19 oxide and nitride films the median was 0.8 too, but that range was 0.5 to 1.6, and it predicted the changes between one laboratory's films no better than assuming none. In–Zn and In–Ga–Zn oxides read 0.45 to 0.75, and no oxide of Hf or Zr could be checked. Other temperatures are nearly unchecked, and the cold values can be much lower still, as Si₃N₄'s was at 100 K.", "at_300_k_w_per_m_k": 0.713, "along_x_y_and_z_at_300_k_w_per_m_k": [0.757, 0.665, 0.717], "by_temperature_w_per_m_k": {"100 K": 0.338, "150 K": 0.47, "200 K": 0.573, "250 K": 0.652, "300 K": 0.713, "400 K": 0.798, "500 K": 0.849, "600 K": 0.883}}, "dielectric_response": {"method": "Perturbation theory in r²SCAN+rVV10 by our DFT code, on a shifted 2×2×2 mesh, with the ions' part from the harmonic modes at Γ. One soft mode can dominate that part in a cell.", "known_error": "These weren't themselves checked against measurements. In 356 oxide cells both constants were a median 2% above those of a method in VASP, whose static constant erred by about 25% against measured oxides. That one was 1.6 to 1.8 times too high for five of nine films with much La or Zr, and only 0.4 to 0.6 of the four highest measured constants, those of Nb₂O₅, SrTa₂O₆, LaLuO₃ and a bismuth borate.", "electronic_dielectric_constant": 4.02, "static_dielectric_constant": 13.3, "mean_born_charges_e": {"Hf": 4.64, "N": -2.6, "O": -2.2, "Si": 3.46}}, "run_times": ["r²SCAN+rVV10 relaxation, perturbation theory with a field and Allen–Feldman sums in our DFT code (99 atoms): 606 s on 16 vCPUs (AMD EPYC)."]}